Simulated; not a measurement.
{"formula": "NaLaIn2Cl6", "space_group": "R3", "property": "relaxed structure and formation energy", "method": {"name": "r²SCAN+rVV10", "program": "dft"}, "notes": ["A learned potential took the relaxation's first steps, and DFT finished it. No distortion of lower symmetry was looked for, except any that an order of spins or orbitals brings, so the crystal may be unstable against one.", "The hull is built from a list of measured and predicted phases of these elements, in the same method. Most of those were relaxed by a learned potential and then loosely by DFT, which in a few left the potential's cell as it was.", "A label such as In1 counts that element's sites, in the structure's order.", "The formation energy is relative to bcc Na, double hcp La, fcc In and Cl₂ molecules.", "Our list of phases has no other structure of this formula, so none was compared.", "The gap of a halide in r²SCAN+rVV10 is typically 25 to 35% too narrow, by our tests."], "values": {"formation_energy_eV_per_atom": -1.908, "energy_above_hull_meV_per_atom": 74, "cohesive_energy_eV_per_atom": 3.76, "band_gap_eV": 3.79, "gap_is_direct": false, "least_direct_gap_eV": 3.8, "density_g_per_cm3": 3.31, "volume_Å3_per_atom": 30.35, "magnetic_order": "none", "dimensions_of_bonding": 3, "is_polar": true, "nearest_neighbours_Å": {"Na–Cl": 2.73, "La–Cl": 2.76, "In–Cl": 3.15}, "neighbours": {"Na": "6 Cl (3 at 2.73 and 3 at 2.79 Å) [NaCl₆ octahedron, angles 84 to 103°]", "La": "6 Cl (3 at 2.76 and 3 at 2.79 Å) [LaCl₆ octahedron, angles 84 to 100°]", "In1": "6 Cl (3 at 3.16 and 3 at 3.24 Å)", "In2": "6 Cl (3 at 3.15 and 3 at 3.23 Å)", "Cl1": "1 Na at 2.73 Å, 1 La at 2.79 Å and 2 In at 3.16 and 3.23 Å", "Cl2": "1 La at 2.76 Å, 1 Na at 2.79 Å and 2 In at 3.15 and 3.24 Å"}, "lowest_mixture_of_other_formulas": [{"formula": "LaCl3", "space_group": "P6_3/m", "share_of_atoms": 0.4, "formation_energy_eV_per_atom": -2.871, "structure_is_from": "the Materials Project"}, {"formula": "In7Cl9", "space_group": "Pa-3", "share_of_atoms": 0.356, "formation_energy_eV_per_atom": -1.137, "structure_is_from": "the Materials Project"}, {"formula": "NaCl", "space_group": "Fm-3m", "share_of_atoms": 0.2, "formation_energy_eV_per_atom": -2.147, "structure_is_from": "the Materials Project"}, {"formula": "In", "share_of_atoms": 0.044}], "energy_above_that_mixture_meV_per_atom": 74}, "structure": {"cell": {"a": 7.648, "c": 17.979}, "sites": [["Na", "3a", 0, 0, 0], ["La", "3a", 0, 0, 0.4968], ["In", "3a", 0, 0, 0.2689], ["In", "3a", 0, 0, 0.7734], ["Cl", "9b", 0.0894, 0.7301, 0.0641], ["Cl", "9b", 0.0936, 0.3568, 0.568]], "relaxed_in": "r²SCAN+rVV10", "before_relaxation": {"source": "a calculated one from the Alexandria database", "space_group": "R3", "cell": {"a": 7.703, "c": 19.216}, "sites": [["Na", "3a", 0, 0, 0], ["La", "3a", 0, 0, 0.4954], ["In", "3a", 0, 0, 0.2803], ["In", "3a", 0, 0, 0.7854], ["Cl", "9b", 0.0849, 0.7261, 0.0695], ["Cl", "9b", 0.0887, 0.3463, 0.5688]]}}, "notes_on_the_results": {"notes": ["Through its 6 Cl, Na shares a face with 1 In, edges with 3 In, and corners with 6 La and 3 In. Through its 6 Cl, La shares a face with 1 In, edges with 3 In, and corners with 6 Na and 3 In. Through its 6 Cl, In1 shares a face with 1 La, edges with 3 Na, and corners with 3 La and 6 In (In–Cl–In 112 to 115°). Through its 6 Cl, In2 shares a face with 1 Na, edges with 3 La, and corners with 3 Na and 6 In (In–Cl–In 112 to 115°).", "No moments survive from a start with parallel spins.", "The band gap is indirect, from a point near k = (0.2, 0, 1.4) to the zone-boundary point k = (0, 0, 1.5). At their nearest, the two edges' k-points lie 0.19 Å⁻¹ apart. The least direct gap lies at a point near k = (0, 0, 1.33). Here k is in the reciprocal axes of the conventional cell."], "on_the_method": {"known_error": "On compounds with a large volume per atom in our tests, it missed measured formation enthalpies by 0.06 eV per atom and volumes by 1.7% on average. Its competing phases and elements may have used any of our builds. Put on one zero, their energies agreed within 0.13 meV per atom in nine of ten, but about one magnetic run in fifty ended in another state."}}, "run_times": {"relaxation_and_ground_state": ["The learned potential PET-MAD, first guess at the structure, which DFT may not use (10 atoms): 16 s on 4 vCPUs (Intel Xeon).", "r²SCAN+rVV10 single point (10 atoms, 3×3×3 k-mesh, spin-polarised): 19 s on 4 vCPUs (Intel Xeon).", "r²SCAN+rVV10 relaxation (10 atoms, 3×3×3 k-mesh, 7 steps): 28 s on 4 vCPUs (Intel Xeon).", "r²SCAN+rVV10 relaxation (10 atoms, 5×5×5 k-mesh, 2 steps): 10 s on 16 vCPUs (Intel Xeon).", "r²SCAN+rVV10 single point with band energies, 3 runs (10 atoms, 3×3×3 k-mesh): from 12 s (bands at 7 k-points) to 29 s (bands at 42 k-points) on 4 vCPUs (Intel Xeon), summing to 58 s.", "Together these used 11 vCPU-minutes."]}}